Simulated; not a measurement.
{"series": "A molecule breaks one of a surface atom's bonds (the etchant: HF; the proton's relay: H₂O; the surface: Ge(111), with one H on each top Ge atom; the site: 1; the bond: to *Ge (a back bond); the atom's bonds to the solid: 3)", "what_changes": "the atom's end groups", "about": "These values are gathered from the members' own records, and the series may have further members that aren't given here. A pair of members is compared in the methods that have both. The methods disagree on it if two put it in opposite orders, each by more than any stated margin, and it's otherwise too close to tell if one is within that margin. Signs are counted likewise. A percentage is null where the mean size is within the margin. Agreement between methods doesn't show that they're right.", "quantities": [{"quantity": "the barrier from the lowest earlier minimum on the surface to the saddle, in eV", "methods_and_checks": ["Plane-wave PAW DFT on slabs in VASP 6.6.1, with no zero-point terms. A learned potential proposed the structures, r²SCAN+rVV10 converged them, and any other method is a single point on those. Where 17 saddles from the same search were set against experiments, mostly for small molecules on silicon and metals, r²SCAN+rVV10's energy from the gas was off by 0.38 eV on average (70% of their mean size), and too low in 16. Against seven measured activation energies of eliminations from silanes, halodisilanes and germanes in the gas, r²SCAN+rVV10 with zero-point terms was off by 0.18 eV on average (8%), and missed our mark on the changes between like reactions (0.28 eV off, or about 100% of their mean size). On those molecules ωB97M-V (7%) and CCSD(T) (5%) met our marks. The highest step of one atom's removal didn't predict the measured activation energies of eight whole etches of Si and SiO₂, and missed our mark. Three of those, all by halogens or their atoms, had a stage for which no path to a stable product was found, and the other five were off by 0.8 eV on average (about 80%). These checks, and any counts of repeated searches, are from calculations in our DFT code, another code. The quickest 26 of 28 steps that were searched afresh in both codes had the same sort of outcome, though in one a search found only a part of the path. Their r²SCAN+rVV10 barriers and other energies differed by a mean 0.018 eV (under 2%), and by at most 0.05 eV but for two reaction energies (0.13 and 0.28 eV), whose searches probably found different products. The other 2 weren't compared. RPBE has no dispersion term, so can put a state that dispersion binds, as it does a large adsorbed molecule, far too high. The methods' agreement is therefore also counted without it. A value “on a cluster” is a hybrid's on the slab, corrected to the named method on a cluster that is cut from it, and so isn't independent of that hybrid's."], "members": [{"member": "F", "r²SCAN+rVV10": 2.19, "HSE06-D3(BJ)": 2.55, "rev-vdW-DF2": 2.16, "RPBE": 2.59, "ωB97M-V on a cluster": 2.61}, {"member": "H", "r²SCAN+rVV10": 2.29, "HSE06-D3(BJ)": 2.56, "rev-vdW-DF2": 2.12, "RPBE": 2.49, "ωB97M-V on a cluster": 2.59}], "agreement": {"margin": 0.03, "all methods but RPBE and ωB97M-V on a cluster": {"on_each_member's_sign": {"agree": 2, "disagree": 0}, "on_each_pair's_order": {"agree": 0, "disagree": 1}}, "all methods": {"on_each_member's_sign": {"agree": 2, "disagree": 0}, "on_each_pair's_order": {"agree": 0, "disagree": 1}}, "HSE06-D3(BJ) against r²SCAN+rVV10": {"on_each_member's_sign": {"agree": 2, "disagree": 0}, "on_each_pair's_order": {"agree": 0, "disagree": 0, "too_close_to_tell": 1}, "mean_difference": 0.315, "mean_absolute_difference_as_percent_of_the_mean_size": 14.1, "mean_absolute_difference_in_changes_between_members_as_percent_of_their_mean_size": 90.0}, "rev-vdW-DF2 against r²SCAN+rVV10": {"on_each_member's_sign": {"agree": 2, "disagree": 0}, "on_each_pair's_order": {"agree": 0, "disagree": 1}, "mean_difference": -0.1, "mean_absolute_difference_as_percent_of_the_mean_size": 4.5, "mean_absolute_difference_in_changes_between_members_as_percent_of_their_mean_size": 140.0}, "RPBE against r²SCAN+rVV10": {"on_each_member's_sign": {"agree": 2, "disagree": 0}, "on_each_pair's_order": {"agree": 0, "disagree": 1}, "mean_difference": 0.3, "mean_absolute_difference_as_percent_of_the_mean_size": 13.4, "mean_absolute_difference_in_changes_between_members_as_percent_of_their_mean_size": 200.0}, "ωB97M-V on a cluster against r²SCAN+rVV10": {"on_each_member's_sign": {"agree": 2, "disagree": 0}, "on_each_pair's_order": {"agree": 0, "disagree": 0, "too_close_to_tell": 1}, "mean_difference": 0.36, "mean_absolute_difference_as_percent_of_the_mean_size": 16.1, "mean_absolute_difference_in_changes_between_members_as_percent_of_their_mean_size": 120.0}}}, {"quantity": "the largest rise on the whole way from the reactants to the products, any desorption included, in eV", "methods_and_checks": ["Plane-wave PAW DFT on slabs in VASP 6.6.1, with no zero-point terms. A learned potential proposed the structures, r²SCAN+rVV10 converged them, and any other method is a single point on those. Where 17 saddles from the same search were set against experiments, mostly for small molecules on silicon and metals, r²SCAN+rVV10's energy from the gas was off by 0.38 eV on average (70% of their mean size), and too low in 16. Against seven measured activation energies of eliminations from silanes, halodisilanes and germanes in the gas, r²SCAN+rVV10 with zero-point terms was off by 0.18 eV on average (8%), and missed our mark on the changes between like reactions (0.28 eV off, or about 100% of their mean size). On those molecules ωB97M-V (7%) and CCSD(T) (5%) met our marks. The highest step of one atom's removal didn't predict the measured activation energies of eight whole etches of Si and SiO₂, and missed our mark. Three of those, all by halogens or their atoms, had a stage for which no path to a stable product was found, and the other five were off by 0.8 eV on average (about 80%). These checks, and any counts of repeated searches, are from calculations in our DFT code, another code. The quickest 26 of 28 steps that were searched afresh in both codes had the same sort of outcome, though in one a search found only a part of the path. Their r²SCAN+rVV10 barriers and other energies differed by a mean 0.018 eV (under 2%), and by at most 0.05 eV but for two reaction energies (0.13 and 0.28 eV), whose searches probably found different products. The other 2 weren't compared. RPBE has no dispersion term, so can put a state that dispersion binds, as it does a large adsorbed molecule, far too high. The methods' agreement is therefore also counted without it. A value “on a cluster” is a hybrid's on the slab, corrected to the named method on a cluster that is cut from it, and so isn't independent of that hybrid's."], "members": [{"member": "F", "r²SCAN+rVV10": 2.19, "HSE06-D3(BJ)": 2.55, "rev-vdW-DF2": 2.16, "RPBE": 2.59, "ωB97M-V on a cluster": 2.61}, {"member": "H", "r²SCAN+rVV10": 2.29, "HSE06-D3(BJ)": 2.56, "rev-vdW-DF2": 2.12, "RPBE": 2.49, "ωB97M-V on a cluster": 2.59}], "agreement": {"margin": 0.03, "all methods but RPBE and ωB97M-V on a cluster": {"on_each_member's_sign": {"agree": 2, "disagree": 0}, "on_each_pair's_order": {"agree": 0, "disagree": 1}}, "all methods": {"on_each_member's_sign": {"agree": 2, "disagree": 0}, "on_each_pair's_order": {"agree": 0, "disagree": 1}}, "HSE06-D3(BJ) against r²SCAN+rVV10": {"on_each_member's_sign": {"agree": 2, "disagree": 0}, "on_each_pair's_order": {"agree": 0, "disagree": 0, "too_close_to_tell": 1}, "mean_difference": 0.315, "mean_absolute_difference_as_percent_of_the_mean_size": 14.1, "mean_absolute_difference_in_changes_between_members_as_percent_of_their_mean_size": 90.0}, "rev-vdW-DF2 against r²SCAN+rVV10": {"on_each_member's_sign": {"agree": 2, "disagree": 0}, "on_each_pair's_order": {"agree": 0, "disagree": 1}, "mean_difference": -0.1, "mean_absolute_difference_as_percent_of_the_mean_size": 4.5, "mean_absolute_difference_in_changes_between_members_as_percent_of_their_mean_size": 140.0}, "RPBE against r²SCAN+rVV10": {"on_each_member's_sign": {"agree": 2, "disagree": 0}, "on_each_pair's_order": {"agree": 0, "disagree": 1}, "mean_difference": 0.3, "mean_absolute_difference_as_percent_of_the_mean_size": 13.4, "mean_absolute_difference_in_changes_between_members_as_percent_of_their_mean_size": 200.0}, "ωB97M-V on a cluster against r²SCAN+rVV10": {"on_each_member's_sign": {"agree": 2, "disagree": 0}, "on_each_pair's_order": {"agree": 0, "disagree": 0, "too_close_to_tell": 1}, "mean_difference": 0.36, "mean_absolute_difference_as_percent_of_the_mean_size": 16.1, "mean_absolute_difference_in_changes_between_members_as_percent_of_their_mean_size": 120.0}}}, {"quantity": "the saddle's energy from the gas, in eV", "methods_and_checks": ["Plane-wave PAW DFT on slabs in VASP 6.6.1, with no zero-point terms. A learned potential proposed the structures, r²SCAN+rVV10 converged them, and any other method is a single point on those. Where 17 saddles from the same search were set against experiments, mostly for small molecules on silicon and metals, r²SCAN+rVV10's energy from the gas was off by 0.38 eV on average (70% of their mean size), and too low in 16. Against seven measured activation energies of eliminations from silanes, halodisilanes and germanes in the gas, r²SCAN+rVV10 with zero-point terms was off by 0.18 eV on average (8%), and missed our mark on the changes between like reactions (0.28 eV off, or about 100% of their mean size). On those molecules ωB97M-V (7%) and CCSD(T) (5%) met our marks. The highest step of one atom's removal didn't predict the measured activation energies of eight whole etches of Si and SiO₂, and missed our mark. Three of those, all by halogens or their atoms, had a stage for which no path to a stable product was found, and the other five were off by 0.8 eV on average (about 80%). These checks, and any counts of repeated searches, are from calculations in our DFT code, another code. The quickest 26 of 28 steps that were searched afresh in both codes had the same sort of outcome, though in one a search found only a part of the path. Their r²SCAN+rVV10 barriers and other energies differed by a mean 0.018 eV (under 2%), and by at most 0.05 eV but for two reaction energies (0.13 and 0.28 eV), whose searches probably found different products. The other 2 weren't compared. RPBE has no dispersion term, so can put a state that dispersion binds, as it does a large adsorbed molecule, far too high. The methods' agreement is therefore also counted without it. A value “on a cluster” is a hybrid's on the slab, corrected to the named method on a cluster that is cut from it, and so isn't independent of that hybrid's."], "members": [{"member": "F", "r²SCAN+rVV10": 1.21, "HSE06-D3(BJ)": 1.65, "rev-vdW-DF2": 1.25, "RPBE": 2.15, "ωB97M-V on a cluster": 1.74}, {"member": "H", "r²SCAN+rVV10": 1.57, "HSE06-D3(BJ)": 1.92, "rev-vdW-DF2": 1.47, "RPBE": 2.3, "ωB97M-V on a cluster": 1.97}], "agreement": {"margin": 0.03, "all methods but RPBE and ωB97M-V on a cluster": {"on_each_member's_sign": {"agree": 2, "disagree": 0}, "on_each_pair's_order": {"agree": 1, "disagree": 0}}, "all methods": {"on_each_member's_sign": {"agree": 2, "disagree": 0}, "on_each_pair's_order": {"agree": 1, "disagree": 0}}, "HSE06-D3(BJ) against r²SCAN+rVV10": {"on_each_member's_sign": {"agree": 2, "disagree": 0}, "on_each_pair's_order": {"agree": 1, "disagree": 0}, "mean_difference": 0.395, "mean_absolute_difference_as_percent_of_the_mean_size": 28.4, "mean_absolute_difference_in_changes_between_members_as_percent_of_their_mean_size": 25.0}, "rev-vdW-DF2 against r²SCAN+rVV10": {"on_each_member's_sign": {"agree": 2, "disagree": 0}, "on_each_pair's_order": {"agree": 1, "disagree": 0}, "mean_difference": -0.03, "mean_absolute_difference_as_percent_of_the_mean_size": 5.0, "mean_absolute_difference_in_changes_between_members_as_percent_of_their_mean_size": 38.9}, "RPBE against r²SCAN+rVV10": {"on_each_member's_sign": {"agree": 2, "disagree": 0}, "on_each_pair's_order": {"agree": 1, "disagree": 0}, "mean_difference": 0.835, "mean_absolute_difference_as_percent_of_the_mean_size": 60.1, "mean_absolute_difference_in_changes_between_members_as_percent_of_their_mean_size": 58.3}, "ωB97M-V on a cluster against r²SCAN+rVV10": {"on_each_member's_sign": {"agree": 2, "disagree": 0}, "on_each_pair's_order": {"agree": 1, "disagree": 0}, "mean_difference": 0.465, "mean_absolute_difference_as_percent_of_the_mean_size": 33.5, "mean_absolute_difference_in_changes_between_members_as_percent_of_their_mean_size": 36.1}}}, {"quantity": "the adsorption energy, in eV", "methods_and_checks": ["Plane-wave PAW DFT on slabs in VASP 6.6.1, with no zero-point terms. A learned potential proposed the structures, r²SCAN+rVV10 converged them, and any other method is a single point on those. Where 17 saddles from the same search were set against experiments, mostly for small molecules on silicon and metals, r²SCAN+rVV10's energy from the gas was off by 0.38 eV on average (70% of their mean size), and too low in 16. Against seven measured activation energies of eliminations from silanes, halodisilanes and germanes in the gas, r²SCAN+rVV10 with zero-point terms was off by 0.18 eV on average (8%), and missed our mark on the changes between like reactions (0.28 eV off, or about 100% of their mean size). On those molecules ωB97M-V (7%) and CCSD(T) (5%) met our marks. The highest step of one atom's removal didn't predict the measured activation energies of eight whole etches of Si and SiO₂, and missed our mark. Three of those, all by halogens or their atoms, had a stage for which no path to a stable product was found, and the other five were off by 0.8 eV on average (about 80%). These checks, and any counts of repeated searches, are from calculations in our DFT code, another code. The quickest 26 of 28 steps that were searched afresh in both codes had the same sort of outcome, though in one a search found only a part of the path. Their r²SCAN+rVV10 barriers and other energies differed by a mean 0.018 eV (under 2%), and by at most 0.05 eV but for two reaction energies (0.13 and 0.28 eV), whose searches probably found different products. The other 2 weren't compared. RPBE has no dispersion term, so can put a state that dispersion binds, as it does a large adsorbed molecule, far too high. The methods' agreement is therefore also counted without it. A value “on a cluster” is a hybrid's on the slab, corrected to the named method on a cluster that is cut from it, and so isn't independent of that hybrid's."], "members": [{"member": "F", "r²SCAN+rVV10": -0.98, "HSE06-D3(BJ)": -0.91, "rev-vdW-DF2": -0.91, "RPBE": -0.44, "ωB97M-V on a cluster": -0.87}, {"member": "H", "r²SCAN+rVV10": -0.72, "HSE06-D3(BJ)": -0.64, "rev-vdW-DF2": -0.65, "RPBE": -0.19, "ωB97M-V on a cluster": -0.62}], "agreement": {"margin": 0.03, "all methods but RPBE and ωB97M-V on a cluster": {"on_each_member's_sign": {"agree": 2, "disagree": 0}, "on_each_pair's_order": {"agree": 1, "disagree": 0}}, "all methods": {"on_each_member's_sign": {"agree": 2, "disagree": 0}, "on_each_pair's_order": {"agree": 1, "disagree": 0}}, "HSE06-D3(BJ) against r²SCAN+rVV10": {"on_each_member's_sign": {"agree": 2, "disagree": 0}, "on_each_pair's_order": {"agree": 1, "disagree": 0}, "mean_difference": 0.075, "mean_absolute_difference_as_percent_of_the_mean_size": 8.8, "mean_absolute_difference_in_changes_between_members_as_percent_of_their_mean_size": 3.8}, "rev-vdW-DF2 against r²SCAN+rVV10": {"on_each_member's_sign": {"agree": 2, "disagree": 0}, "on_each_pair's_order": {"agree": 1, "disagree": 0}, "mean_difference": 0.07, "mean_absolute_difference_as_percent_of_the_mean_size": 8.2, "mean_absolute_difference_in_changes_between_members_as_percent_of_their_mean_size": 0.0}, "RPBE against r²SCAN+rVV10": {"on_each_member's_sign": {"agree": 2, "disagree": 0}, "on_each_pair's_order": {"agree": 1, "disagree": 0}, "mean_difference": 0.535, "mean_absolute_difference_as_percent_of_the_mean_size": 62.9, "mean_absolute_difference_in_changes_between_members_as_percent_of_their_mean_size": 3.8}, "ωB97M-V on a cluster against r²SCAN+rVV10": {"on_each_member's_sign": {"agree": 2, "disagree": 0}, "on_each_pair's_order": {"agree": 1, "disagree": 0}, "mean_difference": 0.105, "mean_absolute_difference_as_percent_of_the_mean_size": 12.4, "mean_absolute_difference_in_changes_between_members_as_percent_of_their_mean_size": 3.8}}}, {"quantity": "the reaction energy, in eV", "methods_and_checks": ["Plane-wave PAW DFT on slabs in VASP 6.6.1, with no zero-point terms. A learned potential proposed the structures, r²SCAN+rVV10 converged them, and any other method is a single point on those. Where 17 saddles from the same search were set against experiments, mostly for small molecules on silicon and metals, r²SCAN+rVV10's energy from the gas was off by 0.38 eV on average (70% of their mean size), and too low in 16. Against seven measured activation energies of eliminations from silanes, halodisilanes and germanes in the gas, r²SCAN+rVV10 with zero-point terms was off by 0.18 eV on average (8%), and missed our mark on the changes between like reactions (0.28 eV off, or about 100% of their mean size). On those molecules ωB97M-V (7%) and CCSD(T) (5%) met our marks. The highest step of one atom's removal didn't predict the measured activation energies of eight whole etches of Si and SiO₂, and missed our mark. Three of those, all by halogens or their atoms, had a stage for which no path to a stable product was found, and the other five were off by 0.8 eV on average (about 80%). These checks, and any counts of repeated searches, are from calculations in our DFT code, another code. The quickest 26 of 28 steps that were searched afresh in both codes had the same sort of outcome, though in one a search found only a part of the path. Their r²SCAN+rVV10 barriers and other energies differed by a mean 0.018 eV (under 2%), and by at most 0.05 eV but for two reaction energies (0.13 and 0.28 eV), whose searches probably found different products. The other 2 weren't compared. RPBE has no dispersion term, so can put a state that dispersion binds, as it does a large adsorbed molecule, far too high. The methods' agreement is therefore also counted without it. A value “on a cluster” is a hybrid's on the slab, corrected to the named method on a cluster that is cut from it, and so isn't independent of that hybrid's."], "members": [{"member": "F", "r²SCAN+rVV10": 0.24, "HSE06-D3(BJ)": 0.45, "rev-vdW-DF2": 0.35, "RPBE": 0.75, "ωB97M-V on a cluster": 0.33}, {"member": "H", "note": "It's to the lowest product found. The path's own is +0.55 eV in r²SCAN+rVV10. ", "r²SCAN+rVV10": 0.41, "HSE06-D3(BJ)": 0.6, "rev-vdW-DF2": 0.46, "RPBE": 0.82}], "agreement": {"margin": 0.03, "all methods but RPBE and ωB97M-V on a cluster": {"on_each_member's_sign": {"agree": 2, "disagree": 0}, "on_each_pair's_order": {"agree": 1, "disagree": 0}}, "all methods": {"on_each_member's_sign": {"agree": 2, "disagree": 0}, "on_each_pair's_order": {"agree": 1, "disagree": 0}}, "HSE06-D3(BJ) against r²SCAN+rVV10": {"on_each_member's_sign": {"agree": 2, "disagree": 0}, "on_each_pair's_order": {"agree": 1, "disagree": 0}, "mean_difference": 0.2, "mean_absolute_difference_as_percent_of_the_mean_size": 61.5, "mean_absolute_difference_in_changes_between_members_as_percent_of_their_mean_size": 11.8}, "rev-vdW-DF2 against r²SCAN+rVV10": {"on_each_member's_sign": {"agree": 2, "disagree": 0}, "on_each_pair's_order": {"agree": 1, "disagree": 0}, "mean_difference": 0.08, "mean_absolute_difference_as_percent_of_the_mean_size": 24.6, "mean_absolute_difference_in_changes_between_members_as_percent_of_their_mean_size": 35.3}, "RPBE against r²SCAN+rVV10": {"on_each_member's_sign": {"agree": 2, "disagree": 0}, "on_each_pair's_order": {"agree": 1, "disagree": 0}, "mean_difference": 0.46, "mean_absolute_difference_as_percent_of_the_mean_size": 141.5, "mean_absolute_difference_in_changes_between_members_as_percent_of_their_mean_size": 58.8}}}]}